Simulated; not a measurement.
{"formula": "CsMgMoCl6", "space_group": "P312", "property": "magnetic ordering temperature, exchange couplings and magnons", "method": {"name": "r²SCAN+U+rVV10 (U = 2.7 eV on Mo) fit to collinear orders' energies, with a classical Monte Carlo", "program": "The DFT code and UppASD 6.0.2", "known_error": "On oxides and fluorides with a U it was mostly too low, and came within a quarter of the measured ordering temperature for 7 of 9 in our first test but only 1 of 11 in a second, where it gave 0.1 to 2 times the measured one, and it was far too high for a ferromagnetic iodide."}, "notes": ["These values belong to the calculated collinear order, which may well not be the real one, and another order would have others.", "The couplings are from the energies of collinear orders, with the relaxed crystal held. 10 runs were made, in cells of up to 36 atoms. The k-meshes have 12 to 32 points.", "The model leaves out anisotropy, which can hold a collinear order against a small gain.", "The Curie–Weiss temperature is much rougher than an ordering temperature, and can have the wrong sign where couplings compete.", "A coupling's neighbours are the number of such pairs that an atom of its first site has, on average.", "With the same couplings, quantum spins S would have mean-field and Curie–Weiss temperatures (S + 1)/S times as large as these classical ones.", "With a U the couplings and magnons may still be too strong. Classical spins order too low, which can hide that in the temperature.", "The remaining notes are on the crystal's structure and ground state.", "r²SCAN+U+rVV10 can choose the wrong magnetic order, or give one to a crystal that really has none."], "caution": "Some of these results are doubtful; see the notes after them.", "structure": {"cell": {"a": 6.4, "c": 7.844}, "sites": [["Cs", "1a", 0, 0, 0], ["Mg", "1d", "1/3", "2/3", 0.5], ["Mo", "1f", "2/3", "1/3", 0.5], ["Cl", "6l", 0.364, 0.0028, 0.68]], "relaxed_in": "r²SCAN+U+rVV10 (U = 2.7 eV on Mo)", "starting_structure": "a calculated one from the Alexandria database"}, "values": {"curie_temperature_K": null, "mean_field_temperature_K": null, "curie_weiss_temperature_K": -1.5, "model_keeps_the_order": false, "magnon_bandwidth_meV": null, "mean_spins_with_what_they_induce_μB": {"Mo": 3.0}, "chief_couplings": [{"pair": "Mo–Mo", "distance_Å": 6.4, "neighbours": 6, "J_meV": -0.07}]}, "ground_state": {"method": "r²SCAN+U+rVV10", "program": "dft", "energy_above_hull_meV_per_atom": 29, "magnetic_order": "ferromagnetic", "kind_of_order_is_decided_in_this_method": false}, "notes_on_the_results": {"notes": ["They are fitted to E = −Σ J e·e over pairs of unit vectors, so a positive J favours parallel spins. There are 2 couplings, out to 7.8 Å, which take in those of longer bonds. Of the couplings, 1 is too small to tell from none, and taken as none. The fit misses the energies by 0.01 meV per spin, where those energies span 0.27 meV per spin. One of the orders lies 0.26 meV per spin below the calculated order.", "All of one atom's couplings add up to: Mo −0.39 meV.", "Cooled in UppASD, the model ends in a spiral or canted state, 0.29 meV per spin below this order. In that state the Mo–Mo pairs at 6.40 Å that are parallel in this order have a mean cosine of −0.50.", "In a classical Monte Carlo (UppASD) the cooled state orders at 0.24 K, against 0.76 K in mean field. Since that state isn't the collinear order that was calculated, neither of its temperatures is given as a value. In one direction its order has next to no stiffness, since its layers or chains are hardly coupled or since couplings cancel, and a lone layer or chain of such spins never quite orders. So the Monte Carlo's figure is only an estimate: the temperature at which the order spreads across the finite sample that was simulated, or across one of its layers. Whether and where the real crystal orders would depend on its anisotropy and on quantum fluctuations, which are left out.", "The remaining notes are on the crystal's structure and ground state.", "The magnetic order is undecided, since the lowest states are too close to rank with confidence.", "The gap depends on the order: in r²SCAN+U+rVV10 and on the same k-points, another state, with opposed spins and no net moment, has a gap that is 0.10 eV wider.", "The gap in r²SCAN+U+rVV10 may be too narrow, but a U on Mo or W can also open a gap in a crystal that is really a metal."]}, "run_times": {"this_property": ["r²SCAN+U+rVV10 single point, 8 runs (spin-polarised): from 14 s (18 atoms, 24 k-points) to 34 s (36 atoms, 12 k-points) on 16 vCPUs (Intel Xeon), summing to 2.7 min.", "r²SCAN+U+rVV10 single point, 2 runs (18 atoms, 32 k-points, spin-polarised): 17 to 19 s each on 4 vCPUs (Intel Xeon).", "UppASD, classical Heisenberg Monte Carlo temperature scan with the model's ground state (1 spin and 3 couplings per cell, supercells of some thousands of spins): 30 s on 16 vCPUs (AMD EPYC).", "Together these used 54 vCPU-minutes."]}}